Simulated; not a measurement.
{"step": "N2H4* + F* → NH2NH* + HF*", "face": "W(110)", "about": "Part of a network of reactions for the thermal atomic layer deposition of W on itself. The slab was cut from the crystal at rev-vdW-DF2's lattice (a = 3.172 Å), and is 6.7 Å thick, with its lowest 50% of atoms held. In rev-vdW-DF2's tests of this slab with Cl, CO and an adatom, a finer k-mesh than the energies' moved an energy of adsorption by up to 0.04 eV (2.1%), a wider cell (where the site was the same) by 0.010 eV (0.5%), and more held layers by 0.02 eV (0.8%), where the percentages are of those energies' mean size.", "method": "Plane-wave PAW DFT in our DFT code. rev-vdW-DF2 made the structures and vibrations, from starts that learned potentials proposed, and r²SCAN+rVV10, optB88-vdW and RPBE are single points on those structures. optB88-vdW is close kin to rev-vdW-DF2, so their agreement shows little, and RPBE has no dispersion, so it binds large fragments too weakly. A star marks what is adsorbed. Each fragment is alone in its cell on a clean face, where a film that grows is crowded and rough. Energies are electronic, with no zero-point energy unless they say so. The slab is W64, with its lowest 32 atoms held, in a cell of 1.14 nm² by 22.5 Å, with a dipole correction. Its k-mesh is 3×3 for structures and 3×3 for energies, which are extrapolated from a Gaussian smearing of 0.2 eV. Each energy had a search for lower electronic states. rev-vdW-DF2's also tested for a magnet, and the other methods have spin only where it found one. Wavenumbers are with the slab held still, so by the reduced mass the stretch of a bond to one of its atoms is too low, by up to about half where that atom is much the lighter. Reactants and products are each at their lowest found, and apart, from runs that aren't among those timed here. Atoms count as bonded within 1.22 times the sum of their covalent radii plus 0.1 Å, and hollows of different stacking aren't told apart.", "search": "The learned potential PET-MAD began 18 scans and 40 guesses with the bonds half made, and refined the lowest, which it also tried at 24 other places. Another learned potential climbed from 32 copies of the lowest tops. DFT tried 3 of the lowest paths, and a lower one may exist. Moves between sites and conformers are taken to be faster than the step. One calculator jumped between all these structures, which is the likely cause of any warning on its trajectory's energy.", "known_errors": ["Against 15 barriers of small molecules on Ru, Rh, Ir and NiAl, derived from measurements (three are those of functionals that match molecular beams, one of them RPBE), the mean absolute error was 0.41 eV (46% of the mean size) in rev-vdW-DF2, 0.50 (55%) in r²SCAN+rVV10, 0.35 (39%) in optB88-vdW and 0.16 (18%) in RPBE. On average rev-vdW-DF2 put the 7 from the gas 0.56 eV (77%) too low, the 5 splittings on the surface 0.29 eV (31%) too low and the 3 recombinations 0.28 eV (22%) too high. In rev-vdW-DF2, 29 differences between them of over 0.2 eV (0.87 on average) were 58% off, and 86% had the right sign. So rev-vdW-DF2 missed our pass mark (0.2 eV and 25%, with differences under 50% off and 85% right in sign). RPBE met it. Trends between faces are barely tested. No measured case had a halogen, a precursor or a large ligand, or was on Mo or a silicide.", "A random 162 steps were searched again on PET-MAD alone, about three times as hard and from another seed. In rev-vdW-DF2 its top was over 0.1 eV lower (about 14% of a typical barrier) in 24, and that much higher in 11. Only 10 of the lower ones were converged saddles that lead to the products, and those were at most 0.5 eV lower.", "As a test of the program alone, VASP made r²SCAN+rVV10 single points on the same structures for 1099 steps of smaller fragments without spin. Its barriers differed from our DFT code's by a mean 0.004 eV (0.6% of their mean size), and by at most 0.03."], "outcome": "The top is a saddle that was converged on DFT's forces, with a negative curvature along its mode. DFT relaxations from its two sides gave the structures before and after it. Those could stop at 0.05 eV/Å, so either may be a shelf and no true minimum.", "top_above_the_reactants_eV": {"rev-vdW-DF2": 0.8, "r²SCAN+rVV10": 0.9, "optB88-vdW": 0.82, "RPBE": 0.68, "range": "0.22 eV, 27% of their mean size (0.10 eV without RPBE)"}, "reaction_energy_eV": {"rev-vdW-DF2": 0.28, "r²SCAN+rVV10": 0.33, "optB88-vdW": 0.34, "RPBE": 0.22, "range": "0.12 eV, 41% of their mean size (0.06 eV without RPBE)", "signs": "agree"}, "rates": {"about": "By transition-state theory, at kT/h over the highest in free energy of the top and the two sides, with no tunnelling, diffusion or count of equivalent paths. Where two fragments meet, a constant is per site, and is to be multiplied by both coverages. The adsorbate's atoms vibrate harmonically on a rigid slab, with imaginary modes and those under 50 cm⁻¹ raised to that, which understates the entropy of what is loosely bound.", "°C": [200, 300, 400], "forward": {"rev-vdW-DF2_zero_point_change_to_the_top_eV": -0.09, "rev-vdW-DF2_prefactor_over_the_top_at_300_°C_per_s": "2.7e+13", "log10_rate_constant_per_s": {"rev-vdW-DF2": [5.9, 7.2, 8.2], "r²SCAN+rVV10": [4.7, 6.3, 7.4], "optB88-vdW": [5.6, 7.1, 8.1], "RPBE": [7.1, 8.3, 9.1], "range": [2.4, 2.0, 1.7], "range_without_RPBE": [1.2, 0.9, 0.8]}}, "backward": {"rev-vdW-DF2_zero_point_change_to_the_top_eV": 0.01, "rev-vdW-DF2_prefactor_over_the_top_at_300_°C_per_s": "6.3e+12", "log10_rate_constant_per_s": {"rev-vdW-DF2": [7.3, 8.2, 8.9], "r²SCAN+rVV10": [6.6, 7.7, 8.5], "optB88-vdW": [7.6, 8.5, 9.2], "RPBE": [7.9, 8.7, 9.4], "range": [1.3, 1.0, 0.9], "range_without_RPBE": [1.0, 0.8, 0.7]}}}, "in_rev-vdW-DF2": {"apart": {"N2H4*": "N to 1 W (×2)", "F*": "F to 2 W", "HF*": "F to 1 W", "NH2NH*": "N to 2 W; N to 1 W"}, "along_the_path": {"before": {"eV_against_the_top_on_the_structures_mesh": -1.03, "parting_N4–H6_Å": 1.04, "forming_H6–F7_Å": 1.79, "bonded": "N to 1 W (×2); F to 1 W"}, "top": {"eV_against_the_top_on_the_structures_mesh": 0.0, "parting_N4–H6_Å": 1.92, "forming_H6–F7_Å": 0.97, "bonded": "N to 1 W (×2)"}, "after": {"eV_against_the_top_on_the_structures_mesh": -0.7, "parting_N4–H6_Å": 3.04, "forming_H6–F7_Å": 0.97, "bonded": "N to 1 W; N to 2 W"}}, "at_the_top": {"bonds_to_the_slab_Å": {"N1–W(s)": [2.27], "N4–W(s)": [2.09]}, "own_bonds_Å": {"N1–H2": 1.03, "N1–H3": 1.03, "N1–N4": 1.46, "N4–H5": 1.02, "H6–F7": 0.97}, "bader_charge_e": -0.55, "bader_charges_e": {"N1": -0.75, "H2": 0.38, "H3": 0.38, "N4": -0.85, "H5": 0.37, "H6": 0.66, "F7": -0.76}, "work_function_eV": {"clean": 5.02, "with_it": 4.31}, "d_band_centre_of_the_bonded_atoms_when_clean_eV": 0.0, "largest_move_of_a_slab_atom_Å": 0.08, "wavenumbers_cm-1": "194i 42 74 117 183 211 383 427 483 552 661 757 893 1071 1175 1306 1543 3170 3263 3351 3364", "structure_Å": "N1 0.00 0.00 2.20; H2 -0.79 -0.33 2.76; H3 0.88 -0.22 2.69; N4 -0.12 1.43 1.94; H5 0.35 1.98 2.67; H6 -1.94 1.78 2.45; F7 -2.86 1.71 2.72; W(s) 0.09 -0.77 0.06; W(s) -0.84 1.90 0.04"}}, "notes_on_the_results": {"doubts": ["The minimum just before the top, with the reactants side by side, lies 0.24 eV below them apart, so the barrier from there is that much higher."]}, "run_times": ["a search for a fragment's poses with the learned potential PET-MAD (70 atoms): 84 s on 16 vCPUs (AMD EPYC).", "a search for a step's saddles with the learned potential PET-MAD (71 atoms): 849 s on 16 vCPUs (AMD EPYC).", "rev-vdW-DF2 search for a saddle and its ends in our DFT code, with the learned potential PET-MAD choosing the steps (71 atoms): 1,246 s on 16 vCPUs (AMD EPYC).", "rev-vdW-DF2 relaxation of a slab in our DFT code (64 atoms): 78 s on 16 vCPUs (Intel Xeon).", "rev-vdW-DF2 single point on a slab in our DFT code, with a search for lower electronic states, 3 runs (64 to 71 atoms): 35 to 337 s each on 16 vCPUs (AMD EPYC).", "r²SCAN+rVV10 single point on a slab in our DFT code, with a search for lower electronic states, 2 runs (64 to 71 atoms): 125 to 196 s each on 16 vCPUs (AMD EPYC, Intel Xeon).", "optB88-vdW single point on a slab in our DFT code, with a search for lower electronic states, 2 runs (64 to 71 atoms): 39 to 75 s each on 16 vCPUs (AMD EPYC).", "RPBE single point on a slab in our DFT code, with a search for lower electronic states, 2 runs (64 to 71 atoms): 36 to 54 s each on 16 vCPUs (AMD EPYC).", "searches for saddles and their ends with a learned potential, and not DFT (71 atoms): 16 s on one shared H100.", "rev-vdW-DF2 force constants of an adsorbate by finite differences in our DFT code, 2 runs (71 atoms): 384 to 638 s each on 16 vCPUs (AMD EPYC)."]}